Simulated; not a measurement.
{"formula": "Li2UF6", "space_group": "P-31m", "property": "orbital make-up of the electronic states", "method": {"name": "r²SCAN+U (U = 1 eV on uranium), with Löwdin's projections of the states", "program": "dft", "known_error": "We haven't tested it with a U on an f shell, and without a U another choice of orbitals often changes a share by 10 to 60% of itself, and typically moves a centre by 0.1 eV, or by 0.3 for an early metal's d and 0.7 for a metal's p."}, "notes": ["The DFT code projects the states on free atoms' orbitals, made orthogonal by Löwdin's method, and our own script averages over energy, so counts and shares are approximate.", "A shell's centre is the mean energy of the middle 80% of its filled states, over all its element's atoms, and its marks are the means around their 10% and 90% points. Its count includes its share of the bonds, so a formally empty shell has one too.", "What a shell has below the lowest energy that is counted, as in the 2s bands of N, O and F, is left out, so its count can be short.", "Energies are from the valence-band top, and states are counted down to −12 eV. A shell may have gaps between its marks, so its centre is a mean and needn't be a level. Weight in a distant band can pull a mark far out, and the centre too.", "The U lowers the filled states of the shell that it acts on and raises the empty ones, so these figures depend on its size.", "In reality the 5f states of U are much changed by spin–orbit coupling and by correlation, which are left out, so their figures are only a rough guide.", "The shares of the highest filled and the lowest empty state are means over any states that are degenerate with them. Those within 0.3 eV can differ, since a flatter band nearby can outweigh that state.", "The rest of the states lies in shells that aren't named, such as most elements' outer s, or in no orbital, as between the atoms. Most metals' empty p shells aren't projected on, so their neighbours' counts and shares take in part of that weight.", "The d shell of U is wide enough to take in part of the neighbours' states, so its weight in the filled states can be too high.", "The remaining notes are on the crystal's structure and ground state.", "The ground state's moments on uranium are the spins alone, without the orbital moments that spin–orbit coupling brings. The real moments on uranium, and their order, may be quite different, or they may vanish.", "In our tests on UO₂, CeO₂ and CeF₃, the gap in r²SCAN+U was about 1 to 3 eV too narrow (against the measured gaps in Chen and Kaltsoyannis, J. Phys. Chem. C 126, 11426, 2022; Lukens et al., Chemical Science, 2023; and Itoh et al., Journal of Luminescence, 2009).", "With spin–orbit coupling a gap in r²SCAN+U is usually too narrow, so it needn't be nearer the real one than the gap without.", "r²SCAN+U can choose the wrong magnetic order, or give one to a crystal that really has none."], "caution": "The crystal's structure or ground state is in some doubt; see the notes after the results.", "values": {"filled_shells": {"U 6d": {"electrons_per_atom": 1.1, "centre_eV": -5.72, "lower_mark_eV": -6.4, "upper_mark_eV": -4.6}, "U 5f": {"electrons_per_atom": 2.6, "centre_eV": -1.15, "lower_mark_eV": -5.0, "upper_mark_eV": 0.0}, "F 2p": {"electrons_per_atom": 5.6, "centre_eV": -4.84, "lower_mark_eV": -6.1, "upper_mark_eV": -3.9}}, "shares_within_0.3_eV_of_the_valence_band_top_percent": {"U 5f": 94, "F 2p": 5, "the rest": 1}, "shares_within_0.3_eV_of_the_conduction_band_bottom_percent": {"U 5f": 91, "F 2p": 7, "the rest": 2}, "shares_of_the_highest_filled_state_percent": {"U 5f": 92, "F 2p": 7}, "shares_of_the_lowest_empty_state_percent": {"U 5f": 92, "F 2p": 6, "the rest": 2}, "other_spins_edge_below_the_valence_band_top_eV": 3.67, "other_spins_edge_above_the_conduction_band_bottom_eV": 0.68, "top_and_bottom_have_opposite_spins": false}, "structure": {"cell": {"a": 5.029, "c": 4.955}, "sites": [["Li", "2c", "1/3", "2/3", 0], ["U", "1b", 0, 0, 0.5], ["F", "6k", 0.3471, 0, 0.2296]], "relaxed_in": "r²SCAN+U (U = 1 eV on uranium)", "starting_structure": "a calculated one from the Alexandria database"}, "ground_state": {"method": "r²SCAN+U", "program": "dft", "energy_above_hull_meV_per_atom": 21, "magnetic_order": "ferromagnetic", "kind_of_order_is_decided_in_this_method": false}, "notes_on_the_results": {"notes": ["The remaining notes are on the crystal's structure and ground state.", "The magnetic order is undecided, since the lowest states are too close to rank with confidence.", "The electrons with a U may settle in several states, and this is the lowest that a search found in this cell."]}, "run_times": {"this_property": ["r²SCAN+U single point with density of states (9 atoms, 180 k-points, 1,859-point k-mesh for the density of states, spin-polarised): 13 s on 16 vCPUs (Intel Xeon)."]}}